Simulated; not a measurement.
{"material": "LaScO₃/KTaO₃ on BiSc₀.₇₅Lu₀.₂₅O₃(001)", "family": "junctions of perovskite oxides", "design": {"substrate": "BiSc0.75Lu0.25O3", "face": "001", "first": "LaScO3", "second": "KTaO3"}, "junction": "LaScO₃/KTaO₃ on BiSc₀.₇₅Lu₀.₂₅O₃(001)", "structure": "perovskite", "substrate": "BiSc₀.₇₅Lu₀.₂₅O₃", "face": "(001)", "method": {"program": "dft", "version": "0.2.0 for most permittivities and relaxations of superlattices", "settings": "PAW at 520 eV. Each layer is relaxed in r²SCAN as a strained bulk crystal. Its band edges are those of a dielectric-dependent hybrid, which is PBE0 with its share of exact exchange set once to the inverse of the layer's electronic permittivity in r²SCAN. r²SCAN adds the shifts from a finer k-mesh and from spin–orbit coupling. The potentials at the atoms of an r²SCAN superlattice line up the two layers, whose middles are held while the interfaces relax, and the barriers are the mean of its two interfaces'."}, "check_against_measurements": {"summary": "The barrier for holes was compared with five measured junctions (Schafranek et al., 2011; Treske et al., 2015; Baniecki et al., 2017; Kim et al., 2019; Hoffmann et al., 2026), which are too few for a verdict. Two of the five are photoemission values that their authors think 0.3 and 0.4 eV too small, and two more junctions were left out since laboratories disagree. Its mean error was 0.58 eV in a value, more than the measured values' mean size of 0.34 eV, and 0.43 eV in a change between two junctions, which beats predicting no change (0.73 eV) only through one of the five. Two barriers calculated as 1.1 eV were measured as 0.16 and 0.30 eV, and one calculated as −0.54 eV as 0.15 eV. HSE06, which hadn't been chosen beforehand, did better on the same five, with 0.37 eV in a value and 0.16 eV in a change. The barrier for electrons did worse than predicting no change, with a mean error of 1.2 eV on six junctions, whose values were derived from valence offsets and gaps, or from tunnelling fits that their authors call underestimates (Kim et al., 2017 and 2019; Cho et al., 2021). Alloys and the gaps are unchecked.", "properties": {"barrier for holes": {"bar": "missed, with too few cases, an error in a change of 0.43 eV, against a bar of 0.35 and 0.73 for predicting no change, and an error in a value of 0.58 eV, against a bar of 0.17", "least_change_taken_as_resolved": "0.75 eV"}}, "failed": {"barrier for electrons": "an error in a change of 0.83 eV, against a bar of 0.13 and 0.27 for predicting no change"}}, "warnings": "An alloy is one small ordered cell, the interfaces are undoped, and the atoms don't vibrate. Whether a layer could be grown, or would relax its strain, separate or take another structure, is untested. Each bulk layer keeps a centre of inversion, so a ferroelectric is calculated unpolarised. The superlattice's free planes can polarise. In five junctions with a titanate, barring their moves in the plane changed the r²SCAN line-up by up to 0.05 eV. Relaxed in the DFT code's r²SCAN, eleven alloys' lattice constants lay from 0.1% below to 0.8% above the interpolated ones, so an alloy's strains can be out by that much. Two B cations in equal amounts are in rock-salt order, whose gap may be far from a random alloy's. The layers share an AO plane at one interface and a BO₂ plane at the other, and the barriers are the mean of the two. Those planes leave no charge even where the cations' valences differ, so any electron gas is left out.", "definitions": "The barrier for electrons is the second layer's conduction edge less the first's, and that for holes is the first's valence edge less the second's. Of the four methods, the last is the result, and the only one that the check against measurements speaks of. The substrate only sets the lattice in the plane. Strain is positive under tension, against a lattice that in an alloy is interpolated linearly between calculated ones.", "barriers_from_the_first_layer_into_the_second_eV": {"r²SCAN": {"electrons": -1.936, "holes": 0.002}, "HSE06": {"electrons": -2.322, "holes": -0.006}, "dielectric-dependent hybrid": {"electrons": -2.313, "holes": -0.093}, "that hybrid with spin–orbit coupling": {"electrons": -2.46, "holes": -0.078}}, "calculated_alignment": "between straddling and staggered, as one barrier is under 0.1 eV", "layers": [{"material": "LaScO₃", "is_an_ordered_model_of_an_alloy": false, "strains_along_the_cell_vectors_in_the_plane_percent": [0.19, 0.19], "principal_strains_in_the_plane_percent": [0.19, 0.19], "strain_along_the_growth_percent": -0.26, "mean_bonds_A": {"Sc–O": 2.106}, "mean_B_O_B_angles_degrees": {"in the plane": 149.4, "across the plane": 147.3}, "electronic_permittivity_r2scan": 4.64, "share_of_exact_exchange": 0.216, "orbitals_of_the_edges_r2scan": {"valence": {"O 2p": 0.96, "La 5p": 0.011, "La 5d": 0.019, "La 4f": 0.006}, "conduction": {"O 2p": 0.022, "Sc 3d": 0.63, "La 5d": 0.098, "La 4f": 0.25}}, "gap_eV": {"r²SCAN": 4.43, "HSE06": 5.768, "dielectric-dependent hybrid": 6.165, "that hybrid with spin–orbit coupling": 6.16}, "structure_before_relaxing_A": {"symbols": ["O", "O", "O", "O", "O", "O", "O", "O", "O", "O", "O", "O", "Sc", "Sc", "Sc", "Sc", "La", "La", "La", "La"], "cell": [[5.744, 0.0, 0.0], [0.0, 5.744, 0.0], [0.0, 0.0, 8.097681]], "positions": [[1.2924, 1.5796, -0.202459], [4.1644, 1.2924, 0.202459], [1.5796, 4.4516, -0.202459], [4.4516, 4.1644, 0.202459], [0.287176, 0.0, 2.02442], [2.584824, 2.872, 2.02442], [1.2924, 1.5796, 4.2513], [4.1644, 1.2924, 3.846381], [1.5796, 4.4516, 4.2513], [4.4516, 4.1644, 3.846381], [-0.287176, 0.0, 6.073261], [3.159176, 2.872, 6.073261], [0.0, 0.0, 0.0], [2.872, 2.872, 0.0], [0.0, 0.0, 4.048841], [2.872, 2.872, 4.048841], [2.872, 0.0, 2.02442], [0.0, 2.872, 2.02442], [2.872, 0.0, 6.073261], [0.0, 2.872, 6.073261]]}, "structure_after_relaxing_A": {"symbols": ["O", "O", "O", "O", "O", "O", "O", "O", "O", "O", "O", "O", "Sc", "Sc", "Sc", "Sc", "La", "La", "La", "La"], "cell": [[5.744, 0.0, 0.0], [0.0, 5.744, 0.0], [0.0, 0.0, 8.085611]], "positions": [[1.184256, 1.694817, 7.662692], [4.056256, 1.177183, 0.422919], [1.687744, 4.566817, 7.662692], [4.559744, 4.049183, 0.422919], [0.566719, 0.177506, 2.021403], [2.305281, 3.049506, 2.021403], [1.184256, 1.694817, 4.465724], [4.056256, 1.177183, 3.619887], [1.687744, 4.566817, 4.465724], [4.559744, 4.049183, 3.619887], [5.177281, -0.177506, 6.064208], [3.438719, 2.694494, 6.064208], [0.0, 0.0, -0.0], [2.872, 2.872, -0.0], [0.0, -0.0, 4.042805], [2.872, 2.872, 4.042805], [2.926373, -0.231286, 2.021403], [-0.054373, 2.640714, 2.021403], [2.817627, 0.231286, 6.064208], [0.054373, 3.103286, 6.064208]]}}, {"material": "KTaO₃", "is_an_ordered_model_of_an_alloy": false, "strains_along_the_cell_vectors_in_the_plane_percent": [1.79, 1.79], "principal_strains_in_the_plane_percent": [1.79, 1.79], "strain_along_the_growth_percent": -0.61, "mean_bonds_A": {"Ta–O": 2.015}, "mean_B_O_B_angles_degrees": {"in the plane": 180.0, "across the plane": 179.9}, "electronic_permittivity_r2scan": 4.97, "share_of_exact_exchange": 0.201, "orbitals_of_the_edges_r2scan": {"valence": {"O 2p": 1.0}, "conduction": {"Ta 5d": 1.0}}, "gap_eV": {"r²SCAN": 2.497, "HSE06": 3.44, "dielectric-dependent hybrid": 3.759, "that hybrid with spin–orbit coupling": 3.623}, "structure_before_relaxing_A": {"symbols": ["O", "O", "O", "O", "O", "O", "O", "O", "O", "O", "O", "O", "Ta", "Ta", "Ta", "Ta", "K", "K", "K", "K"], "cell": [[5.744, 0.0, 0.0], [0.0, 5.744, 0.0], [0.0, 0.0, 7.895511]], "positions": [[1.2924, 1.5796, -0.197398], [4.1644, 1.2924, 0.197398], [1.5796, 4.4516, -0.197398], [4.4516, 4.1644, 0.197398], [0.287185, 0.0, 1.973878], [2.584815, 2.872, 1.973878], [1.2924, 1.5796, 4.145154], [4.1644, 1.2924, 3.750358], [1.5796, 4.4516, 4.145154], [4.4516, 4.1644, 3.750358], [-0.287185, 0.0, 5.921634], [3.159185, 2.872, 5.921634], [0.0, 0.0, 0.0], [2.872, 2.872, 0.0], [0.0, 0.0, 3.947756], [2.872, 2.872, 3.947756], [2.872, 0.0, 1.973878], [0.0, 2.872, 1.973878], [2.872, 0.0, 5.921634], [0.0, 2.872, 5.921634]]}, "structure_after_relaxing_A": {"symbols": ["O", "O", "O", "O", "O", "O", "O", "O", "O", "O", "O", "O", "Ta", "Ta", "Ta", "Ta", "K", "K", "K", "K"], "cell": [[5.744, 0.0, 0.0], [0.0, 5.744, 0.0], [0.0, 0.0, 7.931317]], "positions": [[1.435848, 1.436144, 7.930649], [4.307848, 1.435856, 0.000668], [1.436152, 4.308144, 7.930649], [4.308152, 4.307856, 0.000668], [0.001073, -6.6e-05, 1.982829], [2.870927, 2.871934, 1.982829], [1.435848, 1.436144, 3.966327], [4.307848, 1.435856, 3.96499], [1.436152, 4.308144, 3.966327], [4.308152, 4.307856, 3.96499], [5.742927, 6.6e-05, 5.948488], [2.873073, 2.872066, 5.948488], [-0.0, 0.0, -0.0], [2.872, 2.872, -0.0], [0.0, 0.0, 3.965659], [2.872, 2.872, 3.965659], [2.871837, 0.000133, 1.982829], [0.000163, 2.872133, 1.982829], [2.872163, -0.000133, 5.948488], [-0.000163, 2.871867, 5.948488]]}}], "superlattice": {"thicknesses_A": {"KTaO₃": 21.8, "LaScO₃": 26.3}, "atoms_held": [1, 3, 6, 8, 11, 14, 17, 20, 23, 26, 29, 31, 34, 36, 39, 42, 45, 48, 51, 53, 56, 59, 63, 66, 70, 73, 76, 79, 82, 85, 89, 92, 95, 98, 102, 105, 108, 111, 115, 118], "structure_before_relaxing_A": {"symbols": ["O", "O", "O", "O", "O", "O", "O", "O", "O", "O", "O", "O", "O", "O", "O", "O", "O", "O", "O", "O", "O", "O", "O", "O", "O", "O", "O", "O", "O", "O", "O", "O", "O", "Ta", "Ta", "Ta", "Ta", "Ta", "Ta", "Ta", "Ta", "Ta", "Ta", "Ta", "K", "K", "K", "K", "K", "K", "K", "K", "K", "K", "K", "O", "O", "O", "O", "O", "O", "O", "O", "O", "O", "O", "O", "O", "O", "O", "O", "O", "O", "O", "O", "O", "O", "O", "O", "O", "O", "O", "O", "O", "O", "O", "O", "O", "O", "O", "O", "O", "O", "O", "Sc", "Sc", "Sc", "Sc", "Sc", "Sc", "Sc", "Sc", "Sc", "Sc", "Sc", "Sc", "Sc", "La", "La", "La", "La", "La", "La", "La", "La", "La", "La", "La", "La", "La"], "cell": [[5.744, 0.0, 0.0], [0.0, 5.744, 0.0], [0.0, 0.0, 48.089358]], "positions": [[1.435848, 1.436144, 48.088689], [1.435848, 1.436144, 7.930649], [1.435848, 1.436144, 15.861966], [4.307848, 1.435856, 7.931985], [4.307848, 1.435856, 15.863302], [1.436152, 4.308144, 48.088689], [1.436152, 4.308144, 7.930649], [1.436152, 4.308144, 15.861966], [4.308152, 4.307856, 7.931985], [4.308152, 4.307856, 15.863302], [0.001073, 5.743934, 1.982829], [0.001073, 5.743934, 9.914146], [0.001073, 5.743934, 17.845463], [2.870927, 2.871934, 1.982829], [2.870927, 2.871934, 9.914146], [2.870927, 2.871934, 17.845463], [1.435848, 1.436144, 3.966327], [1.435848, 1.436144, 11.897644], [1.435848, 1.436144, 19.828961], [4.307848, 1.435856, 3.96499], [4.307848, 1.435856, 11.896307], [4.307848, 1.435856, 19.827624], [1.436152, 4.308144, 3.966327], [1.436152, 4.308144, 11.897644], [1.436152, 4.308144, 19.828961], [4.308152, 4.307856, 3.96499], [4.308152, 4.307856, 11.896307], [4.308152, 4.307856, 19.827624], [5.742927, 6.6e-05, 5.948488], [5.742927, 6.6e-05, 13.879805], [2.873073, 2.872066, 5.948488], [2.873073, 2.872066, 13.879805], [2.873073, 2.872066, 21.811122], [-0.0, -0.0, -0.0], [-0.0, -0.0, 7.931317], [-0.0, -0.0, 15.862634], [2.872, 2.872, 7.931317], [2.872, 2.872, 15.862634], [-0.0, -0.0, 3.965659], [-0.0, -0.0, 11.896976], [-0.0, -0.0, 19.828293], [2.872, 2.872, 3.965659], [2.872, 2.872, 11.896976], [2.872, 2.872, 19.828293], [2.871837, 0.000133, 1.982829], [2.871837, 0.000133, 9.914146], [2.871837, 0.000133, 17.845463], [0.000163, 2.872133, 1.982829], [0.000163, 2.872133, 9.914146], [0.000163, 2.872133, 17.845463], [2.872163, 5.743867, 5.948488], [2.872163, 5.743867, 13.879805], [5.743837, 2.871867, 5.948488], [5.743837, 2.871867, 13.879805], [5.743837, 2.871867, 21.811122], [1.184256, 1.694817, 23.409606], [1.184256, 1.694817, 31.495217], [1.184256, 1.694817, 39.580828], [4.056256, 1.177183, 24.255444], [4.056256, 1.177183, 32.341055], [4.056256, 1.177183, 40.426666], [4.056256, 1.177183, 0.422919], [1.687744, 4.566817, 23.409606], [1.687744, 4.566817, 31.495217], [1.687744, 4.566817, 39.580828], [4.559744, 4.049183, 24.255444], [4.559744, 4.049183, 32.341055], [4.559744, 4.049183, 40.426666], [4.559744, 4.049183, 0.422919], [0.566719, 0.177506, 25.853928], [0.566719, 0.177506, 33.939539], [0.566719, 0.177506, 42.02515], [2.305281, 3.049506, 25.853928], [2.305281, 3.049506, 33.939539], [2.305281, 3.049506, 42.02515], [1.184256, 1.694817, 28.298249], [1.184256, 1.694817, 36.38386], [1.184256, 1.694817, 44.469471], [4.056256, 1.177183, 27.452412], [4.056256, 1.177183, 35.538023], [4.056256, 1.177183, 43.623634], [1.687744, 4.566817, 28.298249], [1.687744, 4.566817, 36.38386], [1.687744, 4.566817, 44.469471], [4.559744, 4.049183, 27.452412], [4.559744, 4.049183, 35.538023], [4.559744, 4.049183, 43.623634], [5.177281, 5.566494, 21.811122], [5.177281, 5.566494, 29.896733], [5.177281, 5.566494, 37.982344], [5.177281, 5.566494, 46.067955], [3.438719, 2.694494, 29.896733], [3.438719, 2.694494, 37.982344], [3.438719, 2.694494, 46.067955], [-0.0, -0.0, 23.832525], [-0.0, -0.0, 31.918136], [-0.0, -0.0, 40.003747], [2.872, 2.872, 23.832525], [2.872, 2.872, 31.918136], [2.872, 2.872, 40.003747], [2.872, 2.872, 0.0], [-0.0, -0.0, 27.87533], [-0.0, -0.0, 35.960941], [-0.0, -0.0, 44.046552], [2.872, 2.872, 27.87533], [2.872, 2.872, 35.960941], [2.872, 2.872, 44.046552], [2.926373, 5.512714, 25.853928], [2.926373, 5.512714, 33.939539], [2.926373, 5.512714, 42.02515], [5.689627, 2.640714, 25.853928], [5.689627, 2.640714, 33.939539], [5.689627, 2.640714, 42.02515], [2.817627, 0.231286, 21.811122], [2.817627, 0.231286, 29.896733], [2.817627, 0.231286, 37.982344], [2.817627, 0.231286, 46.067955], [0.054373, 3.103286, 29.896733], [0.054373, 3.103286, 37.982344], [0.054373, 3.103286, 46.067955]]}, "structure_after_relaxing_A": {"symbols": ["O", "O", "O", "O", "O", "O", "O", "O", "O", "O", "O", "O", "O", "O", "O", "O", "O", "O", "O", "O", "O", "O", "O", "O", "O", "O", "O", "O", "O", "O", "O", "O", "O", "Ta", "Ta", "Ta", "Ta", "Ta", "Ta", "Ta", "Ta", "Ta", "Ta", "Ta", "K", "K", "K", "K", "K", "K", "K", "K", "K", "K", "K", "O", "O", "O", "O", "O", "O", "O", "O", "O", "O", "O", "O", "O", "O", "O", "O", "O", "O", "O", "O", "O", "O", "O", "O", "O", "O", "O", "O", "O", "O", "O", "O", "O", "O", "O", "O", "O", "O", "O", "Sc", "Sc", "Sc", "Sc", "Sc", "Sc", "Sc", "Sc", "Sc", "Sc", "Sc", "Sc", "Sc", "La", "La", "La", "La", "La", "La", "La", "La", "La", "La", "La", "La", "La"], "cell": [[5.744, 0.0, 0.0], [0.0, 5.744, 0.0], [0.0, 0.0, 48.089358]], "positions": [[1.33052, 1.445626, 47.661501], [1.435848, 1.436144, 7.930649], [1.417055, 1.416055, 15.843856], [4.307848, 1.435856, 7.931985], [4.321615, 1.415068, 15.881023], [1.436172, 4.425431, 47.656525], [1.436152, 4.308144, 7.930649], [1.445058, 4.286859, 15.843049], [4.308152, 4.307856, 7.931985], [4.285897, 4.28486, 15.882313], [0.125839, 5.746, 1.940327], [0.001073, 5.743934, 9.914146], [0.057291, 5.710433, 17.840304], [2.745263, 2.876272, 2.046315], [2.870927, 2.871934, 9.914146], [2.793712, 2.838474, 17.840757], [1.415183, 1.413462, 4.007321], [1.435848, 1.436144, 11.897644], [1.452081, 1.381753, 19.973838], [4.303673, 1.444734, 3.931872], [4.307848, 1.435856, 11.896307], [4.305953, 1.42031, 19.719687], [1.414116, 4.332339, 4.00875], [1.436152, 4.308144, 11.897644], [1.487591, 4.343455, 19.968899], [4.302978, 4.304126, 3.932685], [4.308152, 4.307856, 11.896307], [4.280904, 4.32324, 19.736154], [5.716113, 0.001065, 5.95088], [5.742927, 6.6e-05, 13.879805], [2.87002, 2.872582, 5.963024], [2.873073, 2.872066, 13.879805], [3.095747, 2.749742, 21.716437], [-0.050492, 0.025932, 0.009651], [0.0, 0.0, 7.931317], [0.001994, 0.121469, 15.860358], [2.872, 2.872, 7.931317], [2.863, 2.993392, 15.857547], [0.129282, 0.001004, 3.99515], [0.0, 0.0, 11.896976], [-0.032667, 0.126297, 19.835823], [2.993265, 2.873604, 3.938633], [2.872, 2.872, 11.896976], [2.893235, 3.019983, 19.827126], [2.916128, 0.003314, 2.003491], [2.871837, 0.000133, 9.914146], [2.856894, 0.073067, 17.811326], [0.026161, 2.87548, 1.999173], [0.000163, 2.872133, 9.914146], [0.002555, 2.939945, 17.824842], [2.910059, 5.744804, 5.960396], [2.872163, 5.743867, 13.879805], [5.773681, 2.872545, 5.961741], [5.743837, 2.871867, 13.879805], [5.769013, 2.968882, 21.884546], [1.375019, 1.548365, 23.575461], [1.184256, 1.694817, 31.495217], [1.184305, 1.694159, 39.582618], [4.130691, 1.183769, 24.115606], [4.056256, 1.177183, 32.341055], [4.057961, 1.182251, 40.43283], [4.315311, 1.361878, 0.00574], [1.831522, 4.628657, 23.520649], [1.687744, 4.566817, 31.495217], [1.684661, 4.566968, 39.580465], [4.560483, 4.087838, 24.295003], [4.559744, 4.049183, 32.341055], [4.55457, 4.054662, 40.436386], [4.406943, 4.300405, -0.004853], [0.557376, 0.144322, 25.877014], [0.566719, 0.177506, 33.939539], [0.55635, 0.176805, 42.015119], [2.332013, 3.056475, 25.868207], [2.305281, 3.049506, 33.939539], [2.30803, 3.051735, 42.013427], [1.20338, 1.692438, 28.297654], [1.184256, 1.694817, 36.38386], [1.120824, 1.743353, 44.413591], [4.078556, 1.188319, 27.429919], [4.056256, 1.177183, 35.538023], [4.017022, 1.13373, 43.668273], [1.700957, 4.565325, 28.31057], [1.687744, 4.566817, 36.38386], [1.746701, 4.625059, 44.410821], [4.585877, 4.038562, 27.466437], [4.559744, 4.049183, 35.538023], [4.599692, 4.005767, 43.689425], [5.422309, 5.708592, 21.735903], [5.179217, 5.569541, 29.901211], [5.177281, 5.566494, 37.982344], [5.307118, 5.658915, 46.048456], [3.448167, 2.689889, 29.902097], [3.438719, 2.694494, 37.982344], [3.319283, 2.727168, 46.028253], [0.085846, -0.042504, 23.866031], [0.0, 0.0, 31.918136], [-0.004793, 0.000797, 39.994753], [2.872449, 2.882895, 23.873286], [2.872, 2.872, 31.918136], [2.872699, 2.872964, 39.996597], [2.880628, 2.914113, -0.000562], [0.00991, -0.002375, 27.879925], [0.0, 0.0, 35.960941], [0.024127, -0.014716, 44.020425], [2.893174, 2.881228, 27.881242], [2.872, 2.872, 35.960941], [2.839249, 2.861755, 44.031916], [2.946877, 5.538142, 25.821351], [2.926373, 5.512714, 33.939539], [2.919089, 5.507551, 42.023465], [5.715564, 2.642003, 25.84256], [5.689627, 2.640714, 33.939539], [5.689598, 2.634118, 42.027519], [2.867021, 0.249535, 21.991031], [2.820132, 0.23311, 29.896615], [2.817627, 0.231286, 37.982344], [2.860228, 0.171762, 46.062823], [0.063262, 3.103747, 29.886781], [0.054373, 3.103286, 37.982344], [-0.040261, 3.006004, 46.074356]]}}, "run_times": ["r²SCAN relaxation of a strained layer in the DFT code, 4 runs (20 atoms): 31 to 62 s each on 16 vCPUs (Intel Xeon).", "r²SCAN bands and permittivity of a strained layer in the DFT code, 2 runs (20 atoms): 116 to 129 s each on 16 vCPUs (AMD EPYC).", "r²SCAN, HSE06, dielectric-dependent hybrid and spin–orbit levels of a strained layer in the DFT code, 2 runs (20 atoms): 103 to 239 s each on 16 vCPUs (AMD EPYC).", "r²SCAN relaxation of the superlattice (120 atoms): 964 s on 16 vCPUs (AMD EPYC)."]}